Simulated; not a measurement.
{"material": "amorphous Si₀.₇Hf₀.₃O₂ on SiGe", "family": "amorphous insulators on silicon, germanium and other cubic channels", "design": {"channel": "SiGe", "host": "Si", "guest": "Hf", "share": 0.3, "nitrogen": 0}, "what": "one periodic stack of amorphous Si₀.₇Hf₀.₃O₂ and SiGe(001), with two interfaces", "formula": "Hf13Ge44O102Si74", "method": "A stack is periodic, with two abrupt interfaces on SiGe(001), and has no native oxide, interlayer, hydrogen or fixed charge. The insulator has just enough extra anions to take the electrons of the faces' cut bonds. The channel is an unstrained, ordered cell of eight atoms, and not a random alloy. The insulator was melted and quenched between the faces by the learned potential PET-MAD, with every mass set to 25 u, under restraints that keep the channel whole, its back bonds free of anions, the anions apart and the film unpolarised. Then r²SCAN relaxed it for up to about eight steps at one k-point, with the channel's inner planes held, and lined up the two sides by the potentials at their atoms. The insulator's edges are medians over 6 cells of the glass alone, which PET-MAD quenched and r²SCAN relaxed. They are from PBE0 with 1/ε∞ of exact exchange, in one snapshot of PET-MAD's zero-point and 300 K vibrations. The channel's edges are HSE06's at r²SCAN's lattice, with the valence edge raised as spin–orbit coupling raises r²SCAN's. The code is our DFT code, but for the channel's lattice and spin–orbit shift and the glass's ε∞, which are VASP's.", "check_against_measurements": {"summary": "This method failed its check, against internal photoemission from one group on 12 channels and photoemission from seven groups on silicon. Between channels, a change in the insulator's conduction edge over the channel's valence edge was 0.68 eV off (root mean square), where 0.5 was allowed and predicting no change gives 0.70. A change of insulator was 0.69 eV off for electrons, against 0.64, and 0.87 for holes, against 0.92. Without silica, both were about twice as far off as predicting no change. Against internal photoemission, the conduction edges of insulators other than silica lay 0.5 eV too low on silicon, on average, and 0.5 eV too high on germanium. Barriers for holes were 0.7 eV too high on average, and Al₂O₃'s and HfO₂'s on silicon 0.9 to 2.3 eV too high. Nine of the alloy channels weren't compared, SiGe among them. The channel's gap, which the barrier for electrons subtracts, is unchecked, as are the density, the permittivity and the bonds.", "properties": {}}, "caveats": ["The potential feels no long-range field, and it sets where the ions near the interface end up, and so the interface's dipole. Melting eight pairs again in r²SCAN moved their mean barriers by up to 0.7 eV, and the standard errors leave that out.", "A stack has a gap if r²SCAN gives it over 0.3 eV at its one k-point. The others are averaged in, and the mean is unsound if they are the majority.", "By our own rule, a cell is partly crystallised if its cations' strongest Bragg peak is over half a perfect crystal's. Glassy ones have 0.15 to 0.4 of it, and some lie between.", "The hybrid's gaps of these glasses can miss those of real films by about 2 eV either way. Silica's is 9.9 eV against a measured 8.9 (Afanas'ev and Stesmans, 2000)."], "this_stack": {"electron_barrier_ev": 3.6, "hole_barrier_ev": 3.966, "r2scan_gap_at_one_k_point_ev": 0.082}, "mean_of_all_stacks": {"electron_barrier_ev": 2.915, "hole_barrier_ev": 4.651, "percent_with_a_gap": 90.0}, "partly_crystallised": false, "strongest_bragg_peak_of_the_cations": 0.185, "mean_atom_of_the_channel_faces": {"bonds_to_insulator_anions": 1.938, "bonds_to_insulator_cations": 0.0, "bonds_along_the_face": 0.0, "share_with_under_four_bonds": 0.188}, "largest_force_left_ev_angstrom": 0.242, "quench_ps": 13.8, "structure_from_learned_potential": {"lattice_angstrom": [[11.106, 0.0, 0.0], [0.0, 11.106, 0.0], [0.0, 0.0, 33.145]], "sites_fractional": [["Si", 0.9563, 0.9473, 0.4258], ["Ge", 0.2571, 0.2483, 0.4179], ["Si", 0.9744, 0.4627, 0.417], ["Ge", 0.2749, 0.7568, 0.4143], ["Si", 0.4805, 0.9638, 0.4255], ["Ge", 0.7652, 0.2586, 0.4101], ["Si", 0.6008, 0.5267, 0.4483], ["Ge", 0.7488, 0.7472, 0.4082], ["Si", 0.122, 0.369, 0.3765], ["Ge", 0.3861, 0.1131, 0.3804], ["Si", 0.116, 0.8712, 0.3805], ["Ge", 0.3999, 0.605, 0.3785], ["Si", 0.6146, 0.3977, 0.3835], ["Ge", 0.8869, 0.1059, 0.3779], ["Si", 0.6114, 0.8766, 0.3751], ["Ge", 0.8821, 0.6111, 0.374], ["Si", 0.0027, 0.242, 0.3356], ["Ge", 0.2427, 0.0001, 0.3374], ["Si", 0.0042, 0.7472, 0.3356], ["Ge", 0.2489, 0.5039, 0.3362], ["Si", 0.5036, 0.2554, 0.3393], ["Ge", 0.744, 0.0002, 0.3352], ["Si", 0.498, 0.7456, 0.3342], ["Ge", 0.7415, 0.4974, 0.3347], ["Si", 0.1223, 0.125, 0.2932], ["Ge", 0.3778, 0.375, 0.2932], ["Si", 0.1223, 0.625, 0.2932], ["Ge", 0.3778, 0.875, 0.2932], ["Si", 0.6223, 0.125, 0.2932], ["Ge", 0.8778, 0.375, 0.2932], ["Si", 0.6223, 0.625, 0.2932], ["Ge", 0.8778, 0.875, 0.2932], ["Si", 0.0027, 0.0, 0.2513], ["Ge", 0.2472, 0.25, 0.2513], ["Si", 0.0027, 0.5, 0.2513], ["Ge", 0.2472, 0.75, 0.2513], ["Si", 0.5027, 0.0, 0.2513], ["Ge", 0.7472, 0.25, 0.2513], ["Si", 0.5027, 0.5, 0.2513], ["Ge", 0.7472, 0.75, 0.2513], ["Si", 0.1223, 0.375, 0.2094], ["Ge", 0.3778, 0.125, 0.2094], ["Si", 0.1223, 0.875, 0.2094], ["Ge", 0.3778, 0.625, 0.2094], ["Si", 0.6223, 0.375, 0.2094], ["Ge", 0.8778, 0.125, 0.2094], ["Si", 0.6223, 0.875, 0.2094], ["Ge", 0.8778, 0.625, 0.2094], ["Si", 0.0027, 0.25, 0.1675], ["Ge", 0.2472, 0.0, 0.1675], ["Si", 0.0027, 0.75, 0.1675], ["Ge", 0.2472, 0.5, 0.1675], ["Si", 0.5027, 0.25, 0.1675], ["Ge", 0.7472, 0.0, 0.1675], ["Si", 0.5027, 0.75, 0.1675], ["Ge", 0.7472, 0.5, 0.1675], ["Si", 0.1223, 0.125, 0.1257], ["Ge", 0.3778, 0.375, 0.1257], ["Si", 0.1223, 0.625, 0.1257], ["Ge", 0.3778, 0.875, 0.1257], ["Si", 0.6223, 0.125, 0.1257], ["Ge", 0.8778, 0.375, 0.1257], ["Si", 0.6223, 0.625, 0.1257], ["Ge", 0.8778, 0.875, 0.1257], ["Si", 0.0075, 0.9932, 0.0855], ["Ge", 0.2502, 0.2482, 0.0857], ["Si", 0.9978, 0.5042, 0.0872], ["Ge", 0.2545, 0.7522, 0.0783], ["Si", 0.5, 0.9973, 0.083], ["Ge", 0.7421, 0.2523, 0.0873], ["Si", 0.5025, 0.5043, 0.0813], ["Ge", 0.7532, 0.7414, 0.0839], ["Si", 0.1252, 0.3846, 0.0506], ["Ge", 0.3595, 0.1135, 0.0421], ["Si", 0.1113, 0.8743, 0.038], ["Ge", 0.4053, 0.6377, 0.0318], ["Si", 0.616, 0.3637, 0.0431], ["Ge", 0.8863, 0.1325, 0.0524], ["Si", 0.6364, 0.8736, 0.0448], ["Ge", 0.8768, 0.6113, 0.0409], ["Si", 0.005, 0.257, 0.0125], ["Ge", 0.1999, 0.0348, 0.9923], ["Si", 0.0085, 0.7227, 0.999], ["Ge", 0.2254, 0.5255, 0.0069], ["Si", 0.5093, 0.2151, 0.0051], ["Ge", 0.7485, 0.0287, 0.0102], ["Si", 0.5785, 0.7722, 0.9862], ["Ge", 0.782, 0.4404, 0.0033], ["O", 0.9391, 0.7812, 0.6889], ["Hf", 0.1196, 0.7371, 0.6653], ["Si", 0.8574, 0.955, 0.8623], ["O", 0.4442, 0.8297, 0.8894], ["Hf", 0.1729, 0.6474, 0.5714], ["Si", 0.8162, 0.7472, 0.9278], ["Si", 0.893, 0.2054, 0.6501], ["O", 0.4325, 0.3891, 0.526], ["O", 0.4469, 0.435, 0.8334], ["O", 0.9916, 0.1058, 0.6698], ["O", 0.2301, 0.4207, 0.968], ["O", 0.6075, 0.0023, 0.9136], ["Si", 0.672, 0.8533, 0.5877], ["O", 0.8634, 0.6069, 0.7397], ["O", 0.7203, 0.2029, 0.458], ["O", 0.5404, 0.0143, 0.4659], ["Hf", 0.515, 0.3066, 0.5715], ["O", 0.2363, 0.7534, 0.6205], ["Si", 0.7354, 0.9068, 0.7766], ["O", 0.5452, 0.1725, 0.6188], ["O", 0.792, 0.5937, 0.8186], ["Si", 0.4668, 0.9647, 0.7765], ["Si", 0.1703, 0.421, 0.7615], ["Si", 0.7552, 0.6258, 0.7727], ["O", 0.013, 0.5754, 0.6779], ["O", 0.0889, 0.3763, 0.9064], ["Hf", 0.0664, 0.3979, 0.6883], ["Si", 0.5287, 0.5446, 0.7337], ["Si", 0.4608, 0.3787, 0.8771], ["O", 0.7968, 0.0227, 0.9599], ["O", 0.5489, 0.4728, 0.6922], ["O", 0.0353, 0.5298, 0.4544], ["O", 0.0624, 0.3164, 0.7474], ["O", 0.596, 0.4103, 0.8932], ["O", 0.287, 0.6335, 0.8207], ["O", 0.4348, 0.6594, 0.6496], ["Si", 0.4353, 0.0172, 0.6944], ["O", 0.1176, 0.9226, 0.6761], ["O", 0.3533, 0.3196, 0.4532], ["O", 0.5042, 0.6667, 0.8259], ["O", 0.6758, 0.965, 0.619], ["O", 0.4415, 0.9829, 0.824], ["Si", 0.7136, 0.3624, 0.9174], ["Si", 0.9754, 0.3712, 0.8753], ["O", 0.8379, 0.9568, 0.7462], ["O", 0.5858, 0.4455, 0.6033], ["O", 0.3327, 0.6932, 0.5516], ["O", 0.4863, 0.863, 0.9648], ["O", 0.23, 0.3424, 0.7975], ["Si", 0.1184, 0.9788, 0.8252], ["O", 0.6155, 0.1161, 0.0044], ["O", 0.4154, 0.8741, 0.6842], ["Si", 0.9342, 0.0101, 0.5156], ["Si", 0.0721, 0.0172, 0.6396], ["Hf", 0.3548, 0.1001, 0.606], ["O", 0.4506, 0.2323, 0.8812], ["O", 0.4587, 0.2415, 0.9603], ["O", 0.7596, 0.1553, 0.6548], ["O", 0.5958, 0.7361, 0.6043], ["O", 0.2065, 0.4987, 0.5996], ["Si", 0.9443, 0.8377, 0.5833], ["Hf", 0.6024, 0.5679, 0.6442], ["O", 0.9281, 0.2201, 0.6029], ["Si", 0.2076, 0.3539, 0.6018], ["O", 0.6925, 0.7384, 0.9566], ["Si", 0.7259, 0.0841, 0.9215], ["O", 0.0708, 0.0296, 0.7789], ["O", 0.3725, 0.8707, 0.4355], ["O", 0.0981, 0.5355, 0.7783], ["O", 0.1977, 0.8561, 0.8271], ["Hf", 0.0011, 0.9297, 0.7286], ["O", 0.6065, 0.9009, 0.5473], ["O", 0.1986, 0.7066, 0.458], ["O", 0.6114, 0.9747, 0.7689], ["O", 0.9994, 0.9635, 0.8532], ["O", 0.8133, 0.0811, 0.8826], ["O", 0.5077, 0.6839, 0.7199], ["O", 0.6598, 0.2453, 0.5381], ["O", 0.5761, 0.0449, 0.6852], ["O", 0.242, 0.4927, 0.4914], ["O", 0.8437, 0.3603, 0.8957], ["O", 0.9139, 0.3349, 0.5328], ["O", 0.1198, 0.6351, 0.9873], ["O", 0.2512, 0.2237, 0.925], ["O", 0.4045, 0.9361, 0.5973], ["O", 0.9887, 0.0036, 0.4691], ["Si", 0.8917, 0.6154, 0.8529], ["O", 0.3522, 0.0952, 0.6655], ["Hf", 0.1068, 0.2151, 0.8011], ["O", 0.4172, 0.5171, 0.764], ["O", 0.8227, 0.8593, 0.8977], ["O", 0.4619, 0.5286, 0.4629], ["Si", 0.4825, 0.9304, 0.92], ["O", 0.3821, 0.0353, 0.9253], ["O", 0.993, 0.2696, 0.8412], ["O", 0.65, 0.662, 0.4406], ["O", 0.4075, 0.8318, 0.7716], ["O", 0.0698, 0.796, 0.7563], ["O", 0.6924, 0.2229, 0.9311], ["O", 0.125, 0.3021, 0.5658], ["Hf", 0.606, 0.0595, 0.5196], ["O", 0.7929, 0.039, 0.5183], ["Si", 0.3721, 0.4312, 0.4849], ["O", 0.4074, 0.0488, 0.7414], ["O", 0.7678, 0.6135, 0.6654], ["Si", 0.3984, 0.7324, 0.6922], ["O", 0.4613, 0.1302, 0.5493], ["O", 0.2198, 0.4472, 0.7174], ["O", 0.7174, 0.7647, 0.7697], ["O", 0.8777, 0.3645, 0.4359], ["Si", 0.9935, 0.2439, 0.5598], ["O", 0.8056, 0.8, 0.5831], ["O", 0.969, 0.9471, 0.6145], ["O", 0.1892, 0.0993, 0.8375], ["Hf", 0.3885, 0.8075, 0.8319], ["O", 0.174, 0.0702, 0.6113], ["O", 0.7173, 0.456, 0.9555], ["O", 0.0102, 0.1186, 0.536], ["O", 0.1495, 0.3195, 0.6449], ["O", 0.9068, 0.3261, 0.6756], ["O", 0.0238, 0.7255, 0.601], ["O", 0.3402, 0.2927, 0.5985], ["Si", 0.4168, 0.5605, 0.811], ["Si", 0.2248, 0.3675, 0.9231], ["Si", 0.6375, 0.0862, 0.6433], ["Si", 0.8831, 0.644, 0.6926], ["O", 0.8512, 0.8486, 0.4344], ["O", 0.3408, 0.4297, 0.901], ["O", 0.0874, 0.1567, 0.9905], ["O", 0.6832, 0.4664, 0.4827], ["O", 0.9799, 0.5013, 0.8548], ["O", 0.8307, 0.6328, 0.8979], ["O", 0.7814, 0.9264, 0.8226], ["O", 0.078, 0.6337, 0.5218], ["O", 0.9768, 0.886, 0.5384], ["O", 0.2572, 0.7045, 0.7011], ["O", 0.9826, 0.7204, 0.839], ["O", 0.6483, 0.5354, 0.7613], ["Hf", 0.4103, 0.7665, 0.5979], ["Si", 0.3889, 0.1788, 0.9215], ["Hf", 0.119, 0.6938, 0.8017], ["O", 0.9278, 0.7587, 0.96], ["Si", 0.1404, 0.593, 0.4808], ["Hf", 0.77, 0.3219, 0.4992], ["O", 0.9042, 0.3392, 0.9894]]}, "structure_after_r2scan": {"lattice_angstrom": [[11.106, 0.0, 0.0], [0.0, 11.106, 0.0], [0.0, 0.0, 33.145]], "sites_fractional": [["Si", 0.961, 0.9535, 0.4215], ["Ge", 0.2866, 0.2668, 0.4115], ["Si", 0.9769, 0.4603, 0.4167], ["Ge", 0.2742, 0.7563, 0.4139], ["Si", 0.484, 0.9614, 0.4233], ["Ge", 0.7608, 0.2591, 0.4077], ["Si", 0.6197, 0.5275, 0.4474], ["Ge", 0.7578, 0.7485, 0.4071], ["Si", 0.1242, 0.3702, 0.3761], ["Ge", 0.3921, 0.1099, 0.378], ["Si", 0.1196, 0.8705, 0.3791], ["Ge", 0.3966, 0.6033, 0.3785], ["Si", 0.6209, 0.4031, 0.3825], ["Ge", 0.8823, 0.1073, 0.3758], ["Si", 0.615, 0.871, 0.3747], ["Ge", 0.887, 0.6098, 0.3735], ["Si", 0.0031, 0.242, 0.3351], ["Ge", 0.2436, 0.0, 0.3362], ["Si", 0.0058, 0.7478, 0.3348], ["Ge", 0.2493, 0.5039, 0.3351], ["Si", 0.5072, 0.2591, 0.3383], ["Ge", 0.7416, 0.9974, 0.334], ["Si", 0.4966, 0.7433, 0.3342], ["Ge", 0.7447, 0.4996, 0.3334], ["Si", 0.1223, 0.125, 0.2932], ["Ge", 0.3778, 0.375, 0.2932], ["Si", 0.1223, 0.625, 0.2932], ["Ge", 0.3778, 0.875, 0.2932], ["Si", 0.6223, 0.125, 0.2932], ["Ge", 0.8778, 0.375, 0.2932], ["Si", 0.6223, 0.625, 0.2932], ["Ge", 0.8778, 0.875, 0.2932], ["Si", 0.0027, 0.0, 0.2513], ["Ge", 0.2472, 0.25, 0.2513], ["Si", 0.0027, 0.5, 0.2513], ["Ge", 0.2472, 0.75, 0.2513], ["Si", 0.5027, 0.0, 0.2513], ["Ge", 0.7472, 0.25, 0.2513], ["Si", 0.5027, 0.5, 0.2513], ["Ge", 0.7472, 0.75, 0.2513], ["Si", 0.1223, 0.375, 0.2094], ["Ge", 0.3778, 0.125, 0.2094], ["Si", 0.1223, 0.875, 0.2094], ["Ge", 0.3778, 0.625, 0.2094], ["Si", 0.6223, 0.375, 0.2094], ["Ge", 0.8778, 0.125, 0.2094], ["Si", 0.6223, 0.875, 0.2094], ["Ge", 0.8778, 0.625, 0.2094], ["Si", 0.0027, 0.25, 0.1675], ["Ge", 0.2472, 0.0, 0.1675], ["Si", 0.0027, 0.75, 0.1675], ["Ge", 0.2472, 0.5, 0.1675], ["Si", 0.5027, 0.25, 0.1675], ["Ge", 0.7472, 0.0, 0.1675], ["Si", 0.5027, 0.75, 0.1675], ["Ge", 0.7472, 0.5, 0.1675], ["Si", 0.1223, 0.125, 0.1257], ["Ge", 0.3778, 0.375, 0.1257], ["Si", 0.1223, 0.625, 0.1257], ["Ge", 0.3778, 0.875, 0.1257], ["Si", 0.6223, 0.125, 0.1257], ["Ge", 0.8778, 0.375, 0.1257], ["Si", 0.6223, 0.625, 0.1257], ["Ge", 0.8778, 0.875, 0.1257], ["Si", 0.0037, 0.998, 0.0853], ["Ge", 0.247, 0.2516, 0.0858], ["Si", 0.998, 0.5047, 0.0866], ["Ge", 0.2566, 0.7507, 0.0785], ["Si", 0.5009, 0.9969, 0.0817], ["Ge", 0.7416, 0.2539, 0.0869], ["Si", 0.5017, 0.5066, 0.0802], ["Ge", 0.754, 0.7419, 0.0831], ["Si", 0.1263, 0.388, 0.0491], ["Ge", 0.3715, 0.1287, 0.0416], ["Si", 0.1125, 0.8761, 0.0395], ["Ge", 0.4079, 0.6418, 0.0294], ["Si", 0.6239, 0.3721, 0.0414], ["Ge", 0.8881, 0.1398, 0.0507], ["Si", 0.6462, 0.8803, 0.0423], ["Ge", 0.8815, 0.6161, 0.039], ["Si", 0.0089, 0.262, 0.0104], ["Ge", 0.2022, 0.0449, 0.0016], ["Si", 0.0162, 0.7291, 0.9981], ["Ge", 0.2288, 0.5292, 0.006], ["Si", 0.5191, 0.2285, 0.0025], ["Ge", 0.7508, 0.0408, 0.0074], ["Si", 0.5989, 0.7893, 0.9812], ["Ge", 0.7909, 0.4462, 0.0004], ["O", 0.9474, 0.8086, 0.6846], ["Hf", 0.145, 0.7529, 0.6795], ["Si", 0.8762, 0.9819, 0.8597], ["O", 0.4515, 0.8548, 0.885], ["Hf", 0.167, 0.6497, 0.5751], ["Si", 0.8386, 0.7691, 0.924], ["Si", 0.9086, 0.2161, 0.6445], ["O", 0.4323, 0.4025, 0.5246], ["O", 0.4481, 0.4591, 0.8324], ["O", 0.9995, 0.1103, 0.666], ["O", 0.221, 0.4276, 0.9657], ["O", 0.6225, 0.022, 0.9072], ["Si", 0.6694, 0.873, 0.5864], ["O", 0.8729, 0.6365, 0.7354], ["O", 0.6976, 0.2139, 0.4542], ["O", 0.5402, 0.0173, 0.4633], ["Hf", 0.5223, 0.3284, 0.5705], ["O", 0.2314, 0.7495, 0.6278], ["Si", 0.7483, 0.927, 0.7757], ["O", 0.5559, 0.1868, 0.6135], ["O", 0.8166, 0.6051, 0.8152], ["Si", 0.4824, 0.992, 0.7736], ["Si", 0.1856, 0.4487, 0.7518], ["Si", 0.7717, 0.6455, 0.7711], ["O", 0.0231, 0.6007, 0.6753], ["O", 0.0899, 0.3775, 0.9024], ["Hf", 0.079, 0.418, 0.6794], ["Si", 0.5516, 0.5638, 0.7327], ["Si", 0.4632, 0.3994, 0.8759], ["O", 0.8047, 0.0419, 0.9573], ["O", 0.5667, 0.4951, 0.6903], ["O", 0.0335, 0.5338, 0.4533], ["O", 0.0749, 0.3459, 0.7385], ["O", 0.5989, 0.4323, 0.8916], ["O", 0.2984, 0.6606, 0.8148], ["O", 0.453, 0.6872, 0.6545], ["Si", 0.4508, 0.0478, 0.6929], ["O", 0.1347, 0.9383, 0.6712], ["O", 0.3805, 0.3169, 0.4503], ["O", 0.5154, 0.6893, 0.8226], ["O", 0.664, 0.9723, 0.6221], ["O", 0.4541, 0.0072, 0.8208], ["Si", 0.722, 0.3839, 0.913], ["Si", 0.9826, 0.3919, 0.8696], ["O", 0.8487, 0.9717, 0.7437], ["O", 0.588, 0.4694, 0.6012], ["O", 0.3274, 0.6986, 0.5567], ["O", 0.5069, 0.8786, 0.9596], ["O", 0.2427, 0.3699, 0.7881], ["Si", 0.1314, 0.0091, 0.8177], ["O", 0.6139, 0.1199, 0.9972], ["O", 0.4445, 0.9017, 0.6843], ["Si", 0.9411, 0.0357, 0.5094], ["Si", 0.0852, 0.0254, 0.6342], ["Hf", 0.3661, 0.1115, 0.6014], ["O", 0.4569, 0.2526, 0.8797], ["O", 0.4635, 0.2638, 0.959], ["O", 0.7743, 0.1683, 0.6461], ["O", 0.5893, 0.7531, 0.5979], ["O", 0.1979, 0.501, 0.6059], ["Si", 0.941, 0.8566, 0.5772], ["Hf", 0.6121, 0.592, 0.6422], ["O", 0.9499, 0.2257, 0.598], ["Si", 0.2157, 0.3574, 0.6015], ["O", 0.7113, 0.7594, 0.9506], ["Si", 0.7385, 0.105, 0.9185], ["O", 0.0798, 0.0559, 0.7715], ["O", 0.3734, 0.8714, 0.4329], ["O", 0.1177, 0.5676, 0.7675], ["O", 0.2119, 0.8867, 0.818], ["Hf", 0.0061, 0.9637, 0.7206], ["O", 0.6299, 0.9377, 0.5448], ["O", 0.194, 0.7118, 0.4576], ["O", 0.6267, 0.9977, 0.7659], ["O", 0.0159, 0.991, 0.8469], ["O", 0.8323, 0.1059, 0.881], ["O", 0.5458, 0.7071, 0.7213], ["O", 0.6612, 0.2651, 0.5361], ["O", 0.5888, 0.0885, 0.6851], ["O", 0.2523, 0.489, 0.4776], ["O", 0.8457, 0.3863, 0.8867], ["O", 0.9314, 0.3385, 0.528], ["O", 0.1268, 0.6422, 0.9858], ["O", 0.2572, 0.2344, 0.9225], ["O", 0.4069, 0.9448, 0.5927], ["O", 0.9948, 0.0207, 0.4631], ["Si", 0.9173, 0.6378, 0.8481], ["O", 0.3642, 0.1106, 0.6612], ["Hf", 0.1168, 0.2456, 0.7931], ["O", 0.4347, 0.5389, 0.7611], ["O", 0.8514, 0.8834, 0.8949], ["O", 0.4799, 0.5312, 0.461], ["Si", 0.4978, 0.9514, 0.9162], ["O", 0.3982, 0.0545, 0.925], ["O", 0.0003, 0.2997, 0.8322], ["O", 0.6634, 0.6651, 0.4408], ["O", 0.4273, 0.8574, 0.7669], ["O", 0.0956, 0.8236, 0.7429], ["O", 0.7033, 0.2444, 0.9271], ["O", 0.1444, 0.313, 0.5617], ["Hf", 0.6072, 0.0862, 0.5145], ["O", 0.8082, 0.096, 0.5102], ["Si", 0.386, 0.4358, 0.4809], ["O", 0.4195, 0.0782, 0.7397], ["O", 0.7793, 0.6382, 0.6605], ["Si", 0.4305, 0.7637, 0.6985], ["O", 0.4631, 0.1469, 0.5448], ["O", 0.2339, 0.4723, 0.7071], ["O", 0.7304, 0.7839, 0.7725], ["O", 0.8836, 0.3559, 0.4336], ["Si", 0.0146, 0.2514, 0.5549], ["O", 0.8034, 0.8207, 0.5844], ["O", 0.9811, 0.9641, 0.6075], ["O", 0.2015, 0.1308, 0.8289], ["Hf", 0.4014, 0.8318, 0.8277], ["O", 0.1862, 0.0818, 0.6062], ["O", 0.7353, 0.4741, 0.9516], ["O", 0.0357, 0.127, 0.5306], ["O", 0.1568, 0.3073, 0.6427], ["O", 0.9212, 0.3392, 0.6689], ["O", 0.0206, 0.7424, 0.5878], ["O", 0.3519, 0.3076, 0.5976], ["Si", 0.4275, 0.5831, 0.8081], ["Si", 0.2243, 0.3766, 0.9209], ["Si", 0.6457, 0.1057, 0.6408], ["Si", 0.8929, 0.6719, 0.6882], ["O", 0.8579, 0.8545, 0.4318], ["O", 0.3398, 0.4443, 0.8995], ["O", 0.0942, 0.1599, 0.9885], ["O", 0.7039, 0.4649, 0.4806], ["O", 0.0074, 0.5258, 0.8528], ["O", 0.8562, 0.659, 0.8926], ["O", 0.7944, 0.956, 0.821], ["O", 0.0987, 0.6108, 0.5225], ["O", 0.9526, 0.9056, 0.531], ["O", 0.2936, 0.7305, 0.7107], ["O", 0.0019, 0.7424, 0.8293], ["O", 0.669, 0.5488, 0.7606], ["Hf", 0.402, 0.7773, 0.6021], ["Si", 0.3968, 0.1976, 0.9203], ["Hf", 0.1382, 0.725, 0.7918], ["O", 0.9447, 0.774, 0.958], ["Si", 0.1468, 0.5892, 0.4784], ["Hf", 0.7838, 0.3137, 0.4967], ["O", 0.91, 0.3415, 0.9854]]}, "definitions": "The barrier for holes is the channel's valence edge less the insulator's, and that for electrons is the insulator's conduction edge less the channel's. By our own rule, the glass's valence edge passes over one filled level for every 20 anions, which in oxides usually puts it 0.2 to 0.7 eV under the highest, and with nitrogen can put it further. Its conduction edge passes over up to as many empty levels that are spread over fewer than ten atoms.", "run_times": ["r²SCAN and HSE06 on the channel's crystal in our DFT code (8 atoms): 40 s on 16 vCPUs (AMD EPYC).", "melt, quench and vibrations of the glass with PET-MAD, 6 runs (111 atoms): 2,100 to 2,562 s each on 4 vCPUs (AMD EPYC).", "r²SCAN relaxation of the glass in our DFT code, 6 runs (111 atoms): 136 to 384 s each on 16 vCPUs (AMD EPYC, Intel Xeon).", "levels of the glass in our DFT code, once with HSE06 and twice with dielectric-dependent PBE0, 6 runs (111 atoms): 381 to 595 s each on 16 vCPUs (AMD EPYC, Intel Xeon).", "melt and quench of the insulator on the channel with PET-MAD, 10 runs (233 atoms): 739 to 1,615 s each on 16 vCPUs (AMD EPYC, Intel Xeon).", "r²SCAN relaxation of the stack in our DFT code, 10 runs (233 atoms): 182 to 507 s each on 16 vCPUs (AMD EPYC, Intel Xeon)."]}